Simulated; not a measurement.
{"material": "Si₀.₇₁₈₇₅Ge₀.₂₈₁₂₅/Si₀.₉₀₆₂₅Sn₀.₀₉₃₇₅ on Si(001)", "family": "junctions of silicon, germanium and tin", "design": {"substrate": "Si", "face": "001", "first": "Si0.71875Ge0.28125", "second": "Si0.90625Sn0.09375"}, "junction": "Si₀.₇₁₈₇₅Ge₀.₂₈₁₂₅/Si₀.₉₀₆₂₅Sn₀.₀₉₃₇₅ on Si(001)", "substrate": "Si", "face": "001", "method": "VASP 6.6.1, with our DFT code for larger cells. Each layer is strained to the substrate's lattice and relaxed in r²SCAN+rVV10. Its band edges are HSE06's, plus the shift that spin–orbit coupling gives the valence edge in r²SCAN. A superlattice of the two, relaxed in r²SCAN, lines them up. An alloy's conduction edge is the centre of its lowest unfolded valley. An alloy's valence edge comes from the centre of its cell's three top levels, split again by the standard three-band formula, with its parents' calculated splitting under this strain and the cell's own strength of spin–orbit coupling. For both layers, our DFT code then relaxed the small cell and several random ones of 256 atoms in r²SCAN+rVV10, under the same strain, and calculated their levels in HSE06. The random cells' mean edges take the place of the small cell's. They are lined up with that cell by the mean potential at their atoms. The two programs' energies are matched at the small cell's highest filled and lowest empty levels, and our DFT code's unfolded weights are scaled to match VASP's in the small cell. The superlattice, the spin–orbit shift and the structures that are shown are the small cell's. In each random cell, the top levels that the strain leaves within 0.1 eV of the highest are averaged and split again, and a valley's centre leaves out levels over 1 eV above its median.", "check_against_measurements": {"summary": "Against 19 measured junctions on (001), the barrier for holes missed by 0.10 eV on average, which passed narrowly. Most were measured by only one laboratory each, 17 have pure silicon as one side, and only three differ in tin, by up to 10%. The four barriers for electrons all join silicon to alloys with at most 35% germanium, so those in germanium-rich or tin alloys are unchecked, as are junctions of germanium with its tin alloys, the (110) face and the gaps.", "properties": {"barrier for holes": {"bar": "met", "least_change_taken_as_resolved": "0.2 eV"}, "barrier for electrons": {"bar": "missed, with only four measured junctions against the six needed, though those were 0.05 eV off on average", "least_change_taken_as_resolved": "0.2 eV"}}}, "limits": "The atoms are at rest and the interfaces abrupt. Each layer is taken as coherent and uniform, whether or not it could be grown so. This method's gaps are mostly too small, by up to about 0.3 eV in cubic III–V compounds, 0.5 in cubic II–VI ones and 0.9 in ZnO, so it can close a narrow gap that is really open. The random cells' standard errors are only from the scatter between them, and their edges aren't known to have converged with their size. A widely spread valley's centre is only a rough stand-in for a band edge, since real states lie below it. It depends a little on how the two programs' energies are matched, and on how far up its levels are counted. Alloys of very unlike anions can have partly localised states above their valence edge. The check against measurements was made without the larger cells, so it doesn't test that step.", "definition": "A barrier is the step in energy that a carrier meets in passing from the first layer into the second, as the mean of the superlattice's two interfaces. For electrons it is the second layer's conduction edge less the first's, and for holes the first layer's valence edge less the second's.", "barriers_eV": {"HSE06": {"electrons": -0.129, "holes": -0.017}, "HSE06 with spin–orbit coupling": {"electrons": -0.129, "holes": -0.035}}, "alignment_as_calculated": "of type I, with both carriers in the second layer, though its smaller barrier is near enough to zero for the method's error to change the type", "first_layer": {"material": "Si0.71875Ge0.28125", "cell": "one special quasirandom structure of 32 atoms, and 4 random cells of 256 for its edges", "unstrained_a_by_Vegards_law_A": 5.493, "mean_strain_in_plane_percent": -1.11, "strain_along_growth_axis_percent": 0.62, "mean_tensile_stress_in_plane_GPa": -1.8, "mean_bond_lengths_A": {"Ge–Ge": 2.413, "Si–Ge": 2.383, "Si–Si": 2.345}, "band_gap_eV": {"HSE06": 0.955, "HSE06 with spin–orbit coupling": 0.912}, "standard_errors_of_the_random_cells_mean_eV": {"valence_edge": 0.002, "conduction_edge": 0.001, "gap": 0.002}, "HSE06_valleys_above_conduction_edge_eV": {"Δ": [0.0, 0.0, 0.17], "X": [0.14, 0.14, 0.31], "L": [0.84, 0.84, 0.84, 0.84], "Γ": [2.09]}, "splitting_of_top_two_valence_bands_from_its_parents_under_this_strain_eV": 0.059, "small_cells_own_highest_level_above_the_valence_edge_eV": 0.002, "structure_before_relaxing": {"cell_A": [[7.682, 0.0, 0.0], [0.0, 7.682, 0.0], [0.0, 0.0, 11.102]], "symbols": ["Si", "Si", "Si", "Si", "Ge", "Si", "Si", "Ge", "Si", "Si", "Si", "Si", "Si", "Ge", "Si", "Si", "Ge", "Si", "Si", "Si", "Ge", "Ge", "Ge", "Si", "Si", "Si", "Ge", "Si", "Si", "Si", "Ge", "Si"], "positions_A": [[0.0, 0.0, 0.694], [1.92, 0.0, 2.082], [1.92, 1.92, 3.469], [0.0, 1.92, 4.857], [0.0, 0.0, 6.245], [1.92, 0.0, 7.633], [1.92, 1.92, 9.02], [0.0, 1.92, 10.408], [0.0, 3.841, 0.694], [1.92, 3.841, 2.082], [1.92, 5.762, 3.469], [0.0, 5.762, 4.857], [0.0, 3.841, 6.245], [1.92, 3.841, 7.633], [1.92, 5.762, 9.02], [0.0, 5.762, 10.408], [3.841, 0.0, 0.694], [5.762, 0.0, 2.082], [5.762, 1.92, 3.469], [3.841, 1.92, 4.857], [3.841, 0.0, 6.245], [5.762, 0.0, 7.633], [5.762, 1.92, 9.02], [3.841, 1.92, 10.408], [3.841, 3.841, 0.694], [5.762, 3.841, 2.082], [5.762, 5.762, 3.469], [3.841, 5.762, 4.857], [3.841, 3.841, 6.245], [5.762, 3.841, 7.633], [5.762, 5.762, 9.02], [3.841, 5.762, 10.408]]}, "structure_after_relaxing": {"cell_A": [[7.682, 0.0, 0.0], [0.0, 7.682, 0.0], [0.0, 0.0, 11.054]], "symbols": ["Si", "Si", "Si", "Si", "Ge", "Si", "Si", "Ge", "Si", "Si", "Si", "Si", "Si", "Ge", "Si", "Si", "Ge", "Si", "Si", "Si", "Ge", "Ge", "Ge", "Si", "Si", "Si", "Ge", "Si", "Si", "Si", "Ge", "Si"], "positions_A": [[0.007, -0.021, 0.724], [1.901, -0.003, 2.109], [1.917, 1.935, 3.444], [0.004, 1.948, 4.805], [0.039, 0.004, 6.192], [1.925, -0.0, 7.642], [1.941, 1.909, 8.986], [0.03, 1.923, 10.395], [0.013, 3.861, 0.721], [1.923, 3.844, 2.078], [1.92, 5.747, 3.449], [0.027, 5.734, 4.826], [-0.011, 3.838, 6.192], [1.921, 3.841, 7.594], [1.917, 5.773, 9.008], [0.024, 5.757, 10.4], [3.834, 0.003, 0.701], [5.781, 0.02, 2.078], [5.765, 1.928, 3.442], [3.837, 1.945, 4.799], [3.803, -0.0, 6.186], [5.758, -0.005, 7.594], [5.74, 1.959, 8.985], [3.813, 1.948, 10.373], [3.826, 3.839, 0.7], [5.758, 3.822, 2.047], [5.761, 5.755, 3.449], [3.814, 5.737, 4.82], [3.853, 3.841, 6.186], [5.762, 3.846, 7.546], [5.765, 5.723, 9.008], [3.817, 5.735, 10.378]]}}, "second_layer": {"material": "Si0.90625Sn0.09375", "cell": "one special quasirandom structure of 32 atoms, and 4 random cells of 256 for its edges", "unstrained_a_by_Vegards_law_A": 5.535, "mean_strain_in_plane_percent": -1.86, "strain_along_growth_axis_percent": 1.33, "mean_tensile_stress_in_plane_GPa": -3.2, "mean_bond_lengths_A": {"Si–Si": 2.35, "Si–Sn": 2.509, "Sn–Sn": 2.676}, "band_gap_eV": {"HSE06": 0.809, "HSE06 with spin–orbit coupling": 0.749}, "standard_errors_of_the_random_cells_mean_eV": {"valence_edge": 0.012, "conduction_edge": 0.001, "gap": 0.012}, "HSE06_valleys_above_conduction_edge_eV": {"Δ": [0.0, 0.0, 0.29], "X": [0.13, 0.13, 0.4], "L": [1.02, 1.02, 1.02, 1.02], "Γ": [2.01]}, "splitting_of_top_two_valence_bands_from_its_parents_under_this_strain_eV": 0.089, "small_cells_own_highest_level_above_the_valence_edge_eV": 0.15, "structure_before_relaxing": {"cell_A": [[7.682, 0.0, 0.0], [0.0, 7.682, 0.0], [0.0, 0.0, 11.267]], "symbols": ["Si", "Si", "Si", "Si", "Si", "Si", "Si", "Si", "Si", "Si", "Si", "Si", "Si", "Si", "Si", "Si", "Si", "Si", "Si", "Si", "Si", "Si", "Sn", "Si", "Si", "Si", "Si", "Si", "Si", "Sn", "Si", "Sn"], "positions_A": [[0.0, 0.0, 0.704], [1.92, 0.0, 2.113], [1.92, 1.92, 3.521], [0.0, 1.92, 4.929], [0.0, 0.0, 6.338], [1.92, 0.0, 7.746], [1.92, 1.92, 9.155], [0.0, 1.92, 10.563], [0.0, 3.841, 0.704], [1.92, 3.841, 2.113], [1.92, 5.762, 3.521], [0.0, 5.762, 4.929], [0.0, 3.841, 6.338], [1.92, 3.841, 7.746], [1.92, 5.762, 9.155], [0.0, 5.762, 10.563], [3.841, 0.0, 0.704], [5.762, 0.0, 2.113], [5.762, 1.92, 3.521], [3.841, 1.92, 4.929], [3.841, 0.0, 6.338], [5.762, 0.0, 7.746], [5.762, 1.92, 9.155], [3.841, 1.92, 10.563], [3.841, 3.841, 0.704], [5.762, 3.841, 2.113], [5.762, 5.762, 3.521], [3.841, 5.762, 4.929], [3.841, 3.841, 6.338], [5.762, 3.841, 7.746], [5.762, 5.762, 9.155], [3.841, 5.762, 10.563]]}, "structure_after_relaxing": {"cell_A": [[7.682, 0.0, 0.0], [0.0, 7.682, 0.0], [0.0, 0.0, 11.217]], "symbols": ["Si", "Si", "Si", "Si", "Si", "Si", "Si", "Si", "Si", "Si", "Si", "Si", "Si", "Si", "Si", "Si", "Si", "Si", "Si", "Si", "Si", "Si", "Sn", "Si", "Si", "Si", "Si", "Si", "Si", "Sn", "Si", "Sn"], "positions_A": [[0.041, -0.013, 0.749], [1.9, -0.006, 2.157], [1.902, 1.899, 3.499], [0.021, 1.895, 4.871], [0.025, 0.003, 6.257], [1.903, 0.017, 7.688], [1.913, 1.918, 9.124], [0.132, 1.914, 10.645], [0.021, 3.867, 0.728], [1.899, 3.847, 2.162], [1.917, 5.78, 3.488], [0.034, 5.777, 4.86], [0.136, 3.828, 6.154], [1.898, 3.816, 7.678], [1.813, 5.757, 9.001], [0.036, 5.786, 10.529], [3.807, 0.085, 0.857], [5.784, 0.016, 2.134], [5.78, 1.919, 3.529], [3.82, 1.895, 4.874], [3.82, -0.02, 6.283], [5.783, -0.07, 7.583], [5.747, 1.817, 9.237], [3.691, 1.91, 10.662], [3.82, 3.76, 0.836], [5.782, 3.823, 2.133], [5.762, 5.76, 3.507], [3.803, 5.776, 4.858], [3.7, 3.847, 6.181], [5.775, 3.918, 7.581], [5.892, 5.884, 9.099], [3.829, 5.778, 10.526]]}}, "superlattice_before_relaxing": {"cell_A": [[7.682, 0.0, 0.0], [0.0, 7.682, 0.0], [0.0, 0.0, 33.406]], "symbols": ["Si", "Si", "Si", "Si", "Ge", "Si", "Si", "Ge", "Si", "Si", "Si", "Si", "Si", "Ge", "Si", "Si", "Ge", "Si", "Si", "Si", "Ge", "Ge", "Ge", "Si", "Si", "Si", "Ge", "Si", "Si", "Si", "Ge", "Si", "Si", "Si", "Si", "Si", "Si", "Si", "Si", "Si", "Ge", "Si", "Si", "Si", "Si", "Si", "Ge", "Si", "Si", "Si", "Si", "Si", "Si", "Si", "Si", "Si", "Si", "Si", "Si", "Si", "Si", "Si", "Si", "Si", "Si", "Si", "Si", "Si", "Si", "Si", "Sn", "Si", "Si", "Si", "Si", "Si", "Si", "Sn", "Si", "Sn", "Si", "Si", "Si", "Si", "Si", "Si", "Si", "Si", "Si", "Si", "Si", "Si", "Si", "Si", "Si", "Si"], "positions_A": [[0.007, 7.661, 0.724], [1.901, 7.679, 2.109], [1.917, 1.935, 3.444], [0.004, 1.948, 4.805], [0.039, 0.004, 6.192], [1.925, 7.682, 7.642], [1.941, 1.909, 8.986], [0.03, 1.923, 10.395], [0.013, 3.861, 0.721], [1.923, 3.844, 2.078], [1.92, 5.747, 3.449], [0.027, 5.734, 4.826], [7.671, 3.838, 6.192], [1.921, 3.841, 7.594], [1.917, 5.773, 9.008], [0.024, 5.757, 10.4], [3.834, 0.003, 0.701], [5.781, 0.02, 2.078], [5.765, 1.928, 3.442], [3.837, 1.945, 4.799], [3.803, 7.682, 6.186], [5.758, 7.677, 7.594], [5.74, 1.959, 8.985], [3.813, 1.948, 10.373], [3.826, 3.839, 0.7], [5.758, 3.822, 2.047], [5.761, 5.755, 3.449], [3.814, 5.737, 4.82], [3.853, 3.841, 6.186], [5.762, 3.846, 7.546], [5.765, 5.723, 9.008], [3.817, 5.735, 10.378], [0.007, 7.661, 11.777], [1.901, 7.679, 13.162], [1.917, 1.935, 14.497], [0.004, 1.948, 15.859], [0.013, 3.861, 11.775], [1.923, 3.844, 13.131], [1.92, 5.747, 14.503], [0.027, 5.734, 15.879], [3.834, 0.003, 11.755], [5.781, 0.02, 13.132], [5.765, 1.928, 14.496], [3.837, 1.945, 15.853], [3.826, 3.839, 11.754], [5.758, 3.822, 13.101], [5.761, 5.755, 14.503], [3.814, 5.737, 15.874], [0.041, 7.669, 17.329], [1.9, 7.676, 18.738], [1.902, 1.899, 20.08], [0.021, 1.895, 21.452], [0.025, 0.003, 22.838], [1.903, 0.017, 24.269], [1.913, 1.918, 25.705], [0.132, 1.914, 27.226], [0.021, 3.867, 17.309], [1.899, 3.847, 18.743], [1.917, 5.78, 20.068], [0.034, 5.777, 21.44], [0.136, 3.828, 22.734], [1.898, 3.816, 24.259], [1.813, 5.757, 25.582], [0.036, 5.786, 27.11], [3.807, 0.085, 17.437], [5.784, 0.016, 18.714], [5.78, 1.919, 20.11], [3.82, 1.895, 21.455], [3.82, 7.662, 22.863], [5.783, 7.612, 24.164], [5.747, 1.817, 25.818], [3.691, 1.91, 27.243], [3.82, 3.76, 17.417], [5.782, 3.823, 18.714], [5.762, 5.76, 20.088], [3.803, 5.776, 21.438], [3.7, 3.847, 22.761], [5.775, 3.918, 24.162], [5.892, 5.884, 25.68], [3.829, 5.778, 27.107], [0.041, 7.669, 28.546], [1.9, 7.676, 29.955], [1.902, 1.899, 31.297], [0.021, 1.895, 32.669], [0.021, 3.867, 28.526], [1.899, 3.847, 29.96], [1.917, 5.78, 31.285], [0.034, 5.777, 32.657], [3.807, 0.085, 28.654], [5.784, 0.016, 29.931], [5.78, 1.919, 31.327], [3.82, 1.895, 32.672], [3.82, 3.76, 28.634], [5.782, 3.823, 29.931], [5.762, 5.76, 31.305], [3.803, 5.776, 32.655]]}, "superlattice_after_relaxing": {"cell_A": [[7.682, 0.0, 0.0], [0.0, 7.682, 0.0], [0.0, 0.0, 33.406]], "symbols": ["Si", "Si", "Si", "Si", "Ge", "Si", "Si", "Ge", "Si", "Si", "Si", "Si", "Si", "Ge", "Si", "Si", "Ge", "Si", "Si", "Si", "Ge", "Ge", "Ge", "Si", "Si", "Si", "Ge", "Si", "Si", "Si", "Ge", "Si", "Si", "Si", "Si", "Si", "Si", "Si", "Si", "Si", "Ge", "Si", "Si", "Si", "Si", "Si", "Ge", "Si", "Si", "Si", "Si", "Si", "Si", "Si", "Si", "Si", "Si", "Si", "Si", "Si", "Si", "Si", "Si", "Si", "Si", "Si", "Si", "Si", "Si", "Si", "Sn", "Si", "Si", "Si", "Si", "Si", "Si", "Sn", "Si", "Sn", "Si", "Si", "Si", "Si", "Si", "Si", "Si", "Si", "Si", "Si", "Si", "Si", "Si", "Si", "Si", "Si"], "positions_A": [[-0.004, 7.683, 0.682], [1.901, 7.682, 2.067], [1.918, 1.94, 3.411], [0.01, 1.95, 4.793], [0.044, 0.004, 6.191], [1.924, 7.681, 7.656], [1.941, 1.909, 9.007], [0.033, 1.924, 10.428], [-0.013, 3.845, 0.677], [1.924, 3.844, 2.019], [1.92, 5.744, 3.413], [0.032, 5.734, 4.811], [7.673, 3.839, 6.189], [1.92, 3.842, 7.605], [1.917, 5.772, 9.03], [0.028, 5.754, 10.432], [3.842, 0.011, 0.657], [5.78, 0.029, 2.057], [5.763, 1.927, 3.438], [3.83, 1.946, 4.791], [3.797, 7.681, 6.186], [5.758, 7.676, 7.602], [5.74, 1.961, 9.005], [3.81, 1.949, 10.405], [3.852, 3.835, 0.653], [5.756, 3.817, 2.039], [5.761, 5.76, 3.433], [3.808, 5.737, 4.805], [3.85, 3.843, 6.184], [5.762, 3.847, 7.551], [5.765, 5.719, 9.03], [3.814, 5.731, 10.41], [0.008, 7.658, 11.816], [1.9, 7.676, 13.213], [1.916, 1.919, 14.572], [-0.014, 1.927, 15.932], [0.021, 3.861, 11.822], [1.923, 3.843, 13.207], [1.92, 5.757, 14.583], [0.014, 5.749, 15.962], [3.834, 0.001, 11.794], [5.783, 0.016, 13.177], [5.767, 1.929, 14.538], [3.855, 1.922, 15.919], [3.818, 3.838, 11.8], [5.758, 3.821, 13.141], [5.762, 5.748, 14.555], [3.828, 5.754, 15.954], [-0.018, 7.687, 17.298], [1.926, 7.691, 18.616], [1.936, 1.882, 20.022], [0.027, 1.889, 21.383], [0.031, 0.008, 22.801], [1.901, 0.02, 24.251], [1.913, 1.917, 25.695], [0.14, 1.909, 27.226], [-0.003, 3.829, 17.328], [1.928, 3.824, 18.68], [1.923, 5.79, 19.982], [0.054, 5.779, 21.399], [0.144, 3.82, 22.691], [1.893, 3.813, 24.24], [1.811, 5.759, 25.565], [0.041, 5.794, 27.102], [3.86, 0.004, 17.29], [5.757, -0.007, 18.697], [5.749, 1.915, 20.071], [3.816, 1.889, 21.444], [3.816, 7.657, 22.848], [5.788, 7.613, 24.142], [5.745, 1.814, 25.815], [3.682, 1.906, 27.25], [3.846, 3.831, 17.311], [5.755, 3.839, 18.702], [5.759, 5.758, 20.087], [3.786, 5.779, 21.407], [3.694, 3.85, 22.74], [5.782, 3.917, 24.139], [5.895, 5.888, 25.668], [3.825, 5.785, 27.105], [0.058, 7.667, 28.564], [1.893, 7.672, 30.032], [1.883, 1.941, 31.341], [-0.004, 1.926, 32.732], [0.025, 3.873, 28.513], [1.887, 3.861, 29.97], [1.91, 5.749, 31.371], [-0.023, 5.761, 32.711], [3.785, 0.085, 28.681], [5.787, 0.023, 29.925], [5.798, 1.926, 31.32], [3.843, 1.951, 32.653], [3.814, 3.764, 28.639], [5.792, 3.825, 29.917], [5.768, 5.762, 31.283], [3.86, 5.737, 32.679]]}, "run_times": ["r²SCAN+rVV10 relaxation of the 32-atom cell in our DFT code, 2 runs (32 atoms): 9 to 14 s each on 16 vCPUs (AMD EPYC).", "HSE06 levels of the 32-atom cell in our DFT code, 2 runs (32 atoms): 17 to 25 s each on 16 vCPUs (AMD EPYC).", "r²SCAN+rVV10 relaxation of a random cell of 256 atoms in our DFT code, 8 runs (256 atoms): 67 to 146 s each on 32 vCPUs (AMD EPYC, Intel Xeon).", "HSE06 levels of a random cell of 256 atoms in our DFT code, 8 runs (256 atoms): 17 to 23 s each on one H200."]}